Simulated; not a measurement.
{"formula": "KCuGaF6", "space_group": "P2_1/c", "property": "effective masses", "method": {"name": "r²SCAN without spin–orbit coupling or phonons, as the bare bands' conductivity masses, averaged over each edge's carriers at 300 K", "program": "The DFT code and BoltzTraP2 26.3.1"}, "notes": ["A carrier's mass is the harmonic mean over directions.", "The distance to the next band is the least at one k-point, among the states within 0.1 eV of the edge.", "The moments are held in their order, which a real crystal may have lost at 300 K. Another order, even of nearly the same energy, can halve or double a heavy mass.", "Values are capped at 50 mₑ. A heavier mass is only rough, and the interpolation's noise can make it far too light.", "Coordinates of k are in the reciprocal axes of the conventional cell.", "The remaining notes are on the crystal's structure and ground state.", "r²SCAN can choose the wrong magnetic order, or give one to a crystal that really has none."], "caution": "Some of these results are doubtful; see the notes after them.", "structure": {"cell": {"a": 7.294, "b": 9.879, "c": 6.697, "beta": 93.62}, "sites": [["K", "4e", 0.2406, 0.1147, 0.5004], ["Cu", "4e", 0.255, 0.7343, 0.8211], ["Ga", "2a", 0, 0, 0], ["Ga", "2b", 0.5, 0, 0], ["F", "4e", 0.0253, 0.1642, 0.1323], ["F", "4e", 0.0751, 0.5897, 0.7417], ["F", "4e", 0.2457, 0.0188, 0.9148], ["F", "4e", 0.2449, 0.6657, 0.0817], ["F", "4e", 0.445, 0.5566, 0.7533], ["F", "4e", 0.4918, 0.6819, 0.4064]], "relaxed_in": "r²SCAN", "starting_structure": "a measured one from the Crystallography Open Database"}, "values": {"electron_mass_mₑ": 18, "electron_masses_by_direction_mₑ": {"normal to the ab plane": 8.6, "along b": 39, "along a": 47}, "electron_density_of_states_mass_mₑ": 11, "effective_density_of_conduction_states_at_300_K_per_cm3": 9.1e+20, "conduction_bottom_at": "zone-boundary point k = (0, 0, 0.5)", "distance_to_the_next_conduction_band_of_its_spin_eV": 0.0, "hole_mass_mₑ": 48, "hole_masses_by_direction_mₑ": {"along b": 35, "along a": 35, "normal to the ab plane": "over 50"}, "hole_density_of_states_mass_mₑ": 17, "effective_density_of_valence_states_at_300_K_per_cm3": 1.8e+21, "valence_top_at": "Γ", "distance_to_the_next_valence_band_of_its_spin_eV": 0.0}, "ground_state": {"method": "r²SCAN", "program": "dft", "energy_above_hull_meV_per_atom": 0, "magnetic_order": "antiferromagnetic"}, "notes_on_the_results": {"notes": ["Holes, whose edge lies at Γ: 34.6 mₑ along b, 34.7 along a and 230 normal to the ab plane, with a harmonic mean of 48.3. Their density-of-states mass, with all bands and valleys, is 17.5 mₑ. At the edge's own wavevector, the next band of its spin lies 0.05 eV lower. Among the states within 0.1 eV of the edge, that vertical distance falls to zero.", "The gap of these bands, 1.55 eV, is well under HSE06's, 4.94, but HSE06 can overstate the gaps of such compounds, so either may be the nearer.", "The remaining notes are on the crystal's structure and ground state.", "Without a U, the gap in r²SCAN of a compound with moments on an open d shell can be several times too narrow."], "on_the_method": {"known_error": "We have no test on magnets or on bands as narrow as its electrons' and holes', whose masses depend strongly on the functional, and whose real carriers often hop as small polarons."}}, "run_times": {"this_property": ["r²SCAN single point with band energies, 4 runs (36 atoms, 90 k-points, spin-polarised): from 86 s (bands at 40 k-points) to 7.0 min (bands at 320 k-points) on 16 vCPUs (AMD EPYC), summing to 16 min.", "BoltzTraP2, band interpolation and Boltzmann transport (36 atoms, 8 bands, 79 irreducible k-points): 3 s on 4 vCPUs (Intel Xeon).", "Together these used 4.3 vCPU-hours."]}}